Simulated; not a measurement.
{"formula": "MgRuIn4", "space_group": "I4/mcm", "property": "Mössbauer parameters", "of": {"nucleus": "99Ru"}, "method": {"name": "r²SCAN", "program": "dft", "known_error": "In our tests its isomer shifts missed 11 measured ones by 0.06 mm/s on average, of a range of 1.9."}, "notes": ["The parameters are for atoms at rest. Velocities are for the γ ray of 89.4 keV. The coupling is eQVzz, for the excited level's tabulated quadrupole moment Q of +231 mb (Stone, IAEA, INDC(NDS)-0833, 2021).", "The isomer shift is against Ru metal, from the density at the nucleus by a straight line that is fitted to the measured shifts of 11 sites. Four of those are complex ions, which we calculated in salts of our own choice. We haven't compared this nucleus's calculated couplings with measured ones.", "Spin–orbit coupling is left out, which can move the gradients at and beside In. In our tests it moved some heavy elements' by next to nothing, and Bi's in Bi₂Se₃ by over half."], "structure": {"cell": {"a": 6.862, "c": 11.05}, "sites": [["Mg", "4c", 0, 0, 0], ["Ru", "4a", 0, 0, 0.25], ["In", "16l", 0.1622, 0.6622, 0.1419]], "relaxed_in": "r²SCAN", "starting_structure": "a calculated one from the Alexandria database"}, "values": {"sites": {"Ru": {"isomer_shift_mm_per_s": -0.58, "quadrupole_coupling_mm_per_s": 0.34, "Vzz_1e21_V_per_m2": 4.33, "asymmetry": 0, "Vzz_axis": "along c (towards a neighbouring Mg)"}}}, "ground_state": {"method": "r²SCAN", "program": "dft", "energy_above_hull_meV_per_atom": 83, "magnetic_order": "none"}, "notes_on_the_results": {"notes": ["By Löwdin's projections, Ru's d orbitals hold 7.74 electrons, and dxy + dx²−y² − (dxz + dyz)/2 − dz² is −0.04, with z along the axis of Vzz. These counts move charge from anions to cations, so they compare only between sites with like neighbours, and to about 0.03 electron. A positive imbalance makes Vzz more positive, but uneven p orbitals, which aren't counted, often outweigh it."]}, "run_times": {"this_property": ["r²SCAN single point with electric field gradients (12 atoms, 800 k-points): 13 s on 16 vCPUs (AMD EPYC).", "r²SCAN single point with electric field gradients (12 atoms, 7×7×7 k-mesh): 12 s on 4 vCPUs (AMD EPYC).", "r²SCAN single point (12 atoms, 7×7×7 k-mesh): 38 s on 4 vCPUs (AMD EPYC).", "Together these used 6.8 vCPU-minutes."]}}